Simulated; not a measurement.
{"formula": "Sr2CaPt4Ga3", "space_group": "P-4m2", "property": "electric field gradients and quadrupole couplings", "method": {"name": "r²SCAN", "program": "dft", "known_error": "These runs use's own PAW data, which differ from the ground state's."}, "notes": ["The gradients are for atoms at rest. Vzz is the tensor's principal value of largest size. A coupling is the size of eQVzz/h, for the isotope's tabulated quadrupole moment Q (Stone, IAEA, INDC(NDS)-0833, 2021). A site's number counts its element's sites in the structure's order.", "Spin–orbit coupling is left out, which can move the gradients at and beside Pt. In our tests it moved some heavy elements' by next to nothing, and Bi's in Bi₂Se₃ by over half."], "caution": "Some of these results are doubtful; see the notes after them.", "values": {"sites": {"Sr": {"Vzz_1e21_V_per_m2": 2.49, "asymmetry": 0.95, "isotope": "87Sr", "quadrupole_coupling_size_MHz": 18.3, "highest_NQR_line_MHz": 2.82}, "Ca": {"Vzz_1e21_V_per_m2": 2.59, "asymmetry": 0.0, "isotope": "43Ca", "quadrupole_coupling_size_MHz": 2.55, "highest_NQR_line_MHz": 0.547}, "Pt1": {"Vzz_1e21_V_per_m2": 14.3, "asymmetry": 0.0, "Vzz_axis": "along c"}, "Pt2": {"Vzz_1e21_V_per_m2": 10.8, "asymmetry": 0.0, "Vzz_axis": "along c"}, "Pt3": {"Vzz_1e21_V_per_m2": 34.4, "asymmetry": 0.57, "Vzz_axis": "at right angles to c"}, "Ga1": {"Vzz_1e21_V_per_m2": -0.62, "asymmetry": 0.0, "isotope": "69Ga", "quadrupole_coupling_size_MHz": 2.55, "highest_NQR_line_MHz": 1.28}, "Ga2": {"Vzz_1e21_V_per_m2": -3.72, "asymmetry": 0.13, "isotope": "69Ga", "quadrupole_coupling_size_MHz": 15.4, "highest_NQR_line_MHz": 7.71}}}, "structure": {"cell": {"a": 4.372, "c": 11.059}, "sites": [["Sr", "2g", 0, 0.5, 0.2691], ["Ca", "1a", 0, 0, 0], ["Pt", "1c", 0.5, 0.5, 0.5], ["Pt", "1d", 0, 0, 0.5], ["Pt", "2g", 0, 0.5, 0.8447], ["Ga", "1b", 0.5, 0.5, 0], ["Ga", "2g", 0, 0.5, 0.6161]], "relaxed_in": "r²SCAN", "starting_structure": "a calculated one from the Alexandria database"}, "ground_state": {"method": "r²SCAN", "program": "dft", "energy_above_hull_meV_per_atom": 60, "magnetic_order": "none"}, "notes_on_the_results": {"notes": ["By Löwdin's projections in the DFT code, Pt1's d orbitals hold 9.04 electrons, and dxy + dx²−y² − (dxz + dyz)/2 − dz² is −0.10, with z along the axis of Vzz; Pt2's d orbitals hold 9.04 electrons, and dxy + dx²−y² − (dxz + dyz)/2 − dz² is −0.08, with z along the axis of Vzz; Pt3's d orbitals hold 9.12 electrons, and dxy + dx²−y² − (dxz + dyz)/2 − dz² is −0.09, with z along the axis of Vzz. These counts move charge from anions to cations, so they compare only between sites with like neighbours, and to about 0.03 electron. A positive imbalance makes Vzz more positive, but uneven p orbitals, which aren't counted, often outweigh it.", "The gradient at Pt1, Pt2 and Pt3 is what is left of large parts that cancel.", "At Sr, Ca, Ga1 and Ga2, a coarser mesh of k-points may change the gradient by up to a quarter, or by 0.04 × 10²¹ V/m² where it is small.", "We haven't compared a gradient at Pt1, Pt2 and Pt3 with measurement, so the known error doesn't cover it.", "Where the asymmetry is near 1, Vzz's sign and axis say little."]}, "run_times": {"this_property": ["r²SCAN single point with electric field gradients (10 atoms, 1,960 k-points): 4.3 min on 4 vCPUs (Intel Xeon).", "r²SCAN single point with electric field gradients on a coarser k-mesh as a check (10 atoms, 864 k-points): 87 s on 4 vCPUs (Intel Xeon).", "r²SCAN single point (10 atoms, 384 k-points): 32 s on 4 vCPUs (AMD EPYC).", "Together these used 25 vCPU-minutes."]}}